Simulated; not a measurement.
{"what": "One Ar atom of 35 eV hits bare Cu(111), along the normal, as an ion from a plasma would", "aimed_at": "a point 0.1 Å from the highest Cu atom", "series": "Other records change one of the energy, the projectile, the angle, the aim and the surface.", "method": "Born–Oppenheimer dynamics on r²SCAN forces from plane-wave PAW DFT in VASP, at a cutoff of 400 eV, with the PAW files Cu and Ar_GW, the Γ point, Gaussian smearing of 0.2 eV and no dipole correction. Our script moved the atoms by velocity Verlet, with a varying time step. The slab was relaxed in r²SCAN, to forces of 0.03 eV/Å, and starts at rest, with no thermal or zero-point motion. The Ar arrives as a neutral atom with 35 eV far from the surface, and stands for an ion that has been neutralised on its way in. The atoms at the slab's back are on weak springs, with friction and a mass of at least 16 daltons, so that they take up the shock as a deep solid would. Atoms over 5.2 Å to the side of the first contact have a weaker friction, which takes up what would have spread sideways, unless the projectile has touched them or they're off their sites. Spin-polarised states are tried as atoms come loose, but only for H and for those with two or more unpaired electrons when free, and not always for fast ones, which can be taken out from 1 Å beyond a bond's length. If a trial's state is lower, and the atom or group that gains the moment is loose, that gets the difference back as motion, having been pulled back by too high a state. Otherwise the difference is lost. Whatever comes clear of the slab is taken out of the cell, and its energy is corrected for the rest of its way by calculating it and the slab apart. The run ends 60 fs after the last atom had 1 eV or was on its way out, or at a limit of time or steps. It goes on for up to 510 fs after the hardest collision while a halogen, or a projectile heavier than He, is driven in and most of the energy is potential, since it may then rebound. This one first stopped at 176 fs, and was continued in case a displaced atom had been slow only at its turning point. If a bond has changed, an atom other than H is over 2 Å from its place, or the slab has gained or lost an atom, it's then relaxed with its back held, which is a sudden quench.", "surface": "The slab was cut from the bulk crystal, with 5 atomic layers. The lowest 2 are held at the bulk's places. For this impact it was repeated sideways, to 2.58 times the area. The cell is Cu₁₅₅, over 170 Å², and 8.2 Å thick. Here only 31 atoms count as its back, and the rest are free.", "known_errors": "This is one trajectory, and no yield or mean. The first collision changes smoothly with the aim and the energy, but what leaves and what damage stays can change wholly with a shift of a few tenths of an Å, as a real surface's vibrations would bring. The surface is undamaged, where one under a plasma is soon disordered. The electrons stay in their ground state, so an ion's neutralisation energy and any heating of the electrons are left out. The usual cells' sizes and frictions were tested with the learned potential NEP89 and a ZBL repulsion, on 780 impacts of Ar at 25 to 75 eV on 13 surfaces, against cells of about 800 to 1,500 atoms, which for the amorphous ones were wider but no deeper. The projectile's fate was the same in 97%, and the energy that it kept differed by a mean 0.4% of the impact's. Where either cell lost an atom off its top, both lost as many in about 70%. The counts of broken bonds differed by 28% of their mean. In r²SCAN this method passed our check against measured scattering and trapping of noble gases on Pt and W, which doesn't test damage or sputtering. For Xe of 4 to 14 eV on Pt(111), the 89 of 96 trajectories that left at the measured angles lost a mean 47% of their energy, against 53% measured at 800 K (Rettner, Barker and Bethune, Phys. Rev. Lett. 67, 2183 (1991), read off a later replot). Their mean error was 11% of the loss, and 34% of its larger changes, of which 94% had the right sign. That met the mark that we had set beforehand. Of He atoms of 8, 15 and 25 eV on W(100), in a narrower cell of 64 atoms with the c(2×2) reconstruction, 0 of 32, 4 of 32, 9 of 32 weren't reflected, which a thin slab and a short run overstate, against 1%, 6%, 20% measured (van Gorkum and Kornelsen, Radiat. Eff. 52, 25 (1980)). That met the mark that we had set beforehand.", "depths": "Depths count down from the host's top, which is the highest atom of its own elements in the slab at rest, outside any loose molecule, and are negative above that. Bonds are judged by distance.", "first_atoms_near_the_line_of_flight_in_r²SCAN": [{"atom": "Cu", "depth_Å": 0.0, "off_the_line_by_Å": 0.1, "bonded_to": "9 Cu", "its_shortest_bond_Å": 2.51, "Bader_charge_e": -0.03}, {"atom": "Cu", "depth_Å": 2.08, "off_the_line_by_Å": 1.36, "bonded_to": "12 Cu", "its_shortest_bond_Å": 2.52, "Bader_charge_e": 0.03}, {"atom": "Cu", "depth_Å": 2.08, "off_the_line_by_Å": 1.47, "bonded_to": "12 Cu", "its_shortest_bond_Å": 2.52, "Bader_charge_e": 0.03}, {"atom": "Cu", "depth_Å": 2.08, "off_the_line_by_Å": 1.53, "bonded_to": "12 Cu", "its_shortest_bond_Å": 2.51, "Bader_charge_e": 0.03}], "outcome_in_r²SCAN": "The Ar is reflected, and keeps 4.05 eV (11.6% of its energy). Nothing else leaves within 535 fs. No bond is left broken or new.", "the_trajectory_in_r²SCAN": {"fs": 535, "steps": 130, "the_projectile's_greatest_depth_Å": -1.14, "its_closest_approaches_Å": {"Cu": 1.31}, "what_came_clear": [{"what": "Ar", "through": "the top", "clear_after_fs": 99, "kinetic_energy_far_away_eV": 4.05, "degrees_from_the_normal": 16, "turned_by_degrees": 164, "cost_of_the_rest_of_its_way_when_taken_out_eV": 0.02}], "greatest_kinetic_energy_of_one_of_the_slab's_atoms_eV": {"Cu": {"in_the_trajectory": 27.13, "from_a_head-on_collision_of_two_free_atoms": 33.18}}, "where_the_energy_is_at_the_end_eV": {"the_motion_of_all_that_left": 4.05, "the_motion_of_all_that_stayed": 4.46, "potential_energy": 6.7, "taken_up_by_friction": 20.01, "lost_by_the_total's_error": -0.22}, "some_steps": {"columns": ["fs", "the projectile's depth, Å", "its kinetic energy, eV", "its nearest atom, Å", "the slab's kinetic energy, eV", "the potential energy, eV"], "rows": [[1.0, -3.97, 35.02, "Cu 3.97", 0.0, -0.03], [6.0, -3.32, 34.96, "Cu 3.32", 0.0, -0.02], [11.0, -2.67, 34.77, "Cu 2.67", 0.0, 0.15], [16.0, -2.02, 33.52, "Cu 2.03", 0.0, 1.35], [21.4, -1.38, 19.87, "Cu 1.42", 1.04, 13.86], [23.9, -1.19, 4.93, "Cu 1.31", 7.48, 22.74], [38.2, -1.49, 3.32, "Cu 2.73", 19.32, 12.36], [54.9, -2.16, 3.92, "Cu 3.06", 22.56, 8.34], [69.2, -2.77, 4.04, "Cu 3.46", 15.06, 15.82], [83.9, -3.39, 4.07, "Cu 3.94", 16.12, 14.63], [98.6, -4.01, 4.07, "Cu 4.46", 12.25, 18.26], [139.7, null, null, null, 8.74, 17.65], [517.2, null, null, null, 4.63, 6.78]]}}, "the_hardest_collision": {"about": "The step with the greatest force on the projectile, before anything had left. Its potential energy counts from the slab at rest and the projectile far away, and is a single point in each method on r²SCAN's structures. ", "fs": 23.9, "depth_Å": -1.19, "nearest_atom": "Cu", "distance_Å": 1.31, "r²SCAN_force_eV_per_Å": 96.6, "the_projectile's_kinetic_energy_eV": 4.93, "potential_energy_eV": {"r²SCAN": 22.74, "r²SCAN+rVV10": 22.54, "PBEsol": 22.01, "RPBE": 23.71}, "the_methods'_spread": "1.70 eV, which is 5% of the impact's energy"}, "starting_structure": {"about": "36 atoms at and beneath the first contact, relaxed in r²SCAN. All places are in Cartesian Å, with x and y from the aim, and z from the host's top. The line of flight crosses x = y = 0 at z = 0.00.", "cell": [[13.081, 5.035, 0.0], [-10.901, 8.811, 0.0], [0.0, 0.0, 22.2]], "atoms": ["Cu -0.09 -0.03 0.00", "Cu 2.09 1.22 0.00", "Cu 2.09 -1.29 0.00", "Cu -0.09 2.49 0.00", "Cu -0.09 -2.56 0.00", "Cu -2.28 1.22 0.00", "Cu -2.27 -1.29 0.00", "Cu 4.27 -0.04 0.00", "Cu 2.09 3.74 0.00", "Cu 2.09 -3.81 0.00", "Cu -2.27 3.74 0.00", "Cu -2.28 -3.81 0.00", "Cu -4.45 -0.04 0.00", "Cu 4.27 2.48 0.00", "Cu 4.28 -2.56 0.00", "Cu -0.09 5.00 0.00", "Cu -0.09 -5.07 0.00", "Cu -4.45 2.49 0.00", "Cu 1.36 -0.03 -2.08", "Cu -0.82 1.22 -2.08", "Cu -0.82 -1.29 -2.08", "Cu 1.36 2.49 -2.08", "Cu 1.37 -2.55 -2.08", "Cu -3.00 -0.03 -2.08", "Cu 3.55 1.23 -2.08", "Cu 3.54 -1.29 -2.08", "Cu -0.82 3.75 -2.08", "Cu -0.81 -3.81 -2.08", "Cu -3.00 2.49 -2.08", "Cu -3.00 -2.55 -2.08", "Cu 0.64 1.23 -4.15", "Cu 0.64 -1.29 -4.16", "Cu -1.54 -0.03 -4.16", "Cu 2.82 -0.04 -4.15", "Cu -1.55 2.49 -4.16", "Cu -1.55 -2.55 -4.15"]}, "run_times": ["r²SCAN relaxation in VASP (155 atoms): 2,697 s on 32 vCPUs (Intel Xeon).", "single points of a free atom or molecule in VASP, in several spin states (r²SCAN) (1 atoms): 32 s on 16 vCPUs (AMD EPYC).", "a leg of a r²SCAN trajectory in VASP, 2 runs (156 atoms): 11,072 to 11,153 s each on 32 vCPUs (AMD EPYC).", "r²SCAN relaxation in VASP, after an impact, 2 runs (155 atoms): 4,215 to 6,123 s each on 32 vCPUs (AMD EPYC).", "single points in VASP (r²SCAN, r²SCAN+rVV10, PBEsol, RPBE), 2 runs (155 to 156 atoms): 1,256 to 1,386 s each on 32 vCPUs (AMD EPYC, Intel Xeon).", "single points of a free atom or molecule in VASP, in several spin states (r²SCAN, r²SCAN+rVV10, PBEsol, RPBE) (1 atoms): 54 s on 16 vCPUs (AMD EPYC).", "r²SCAN single point in VASP, with Bader's charges by critic2 (155 atoms): 992 s on 32 vCPUs (Intel Xeon)."]}